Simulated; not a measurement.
{"property": "capture of carriers at a defect's level", "host": "α-quartz SiO₂", "formula": "SiO2", "space_group": "P3_221", "defect": "Sn on a site of Si next to an interstitial K", "symbol": "Sn_Si–K_i", "level": "(+1/0)", "method": "Every value is calculated by DFT, and not measured, in our plane-wave PAW DFT code. Each is under its method's name: the screened hybrid HSE06; DD-r²SCAN, which is r²SCAN with a share of 1/ε∞ = 0.417 of unscreened exact exchange; the middle-range hybrid HISS; or plain r²SCAN, whose gap is too narrow. The cell has 144 sites, on r²SCAN's lattice, with one mean-value k-point and smooth cutoffs centred on 510 eV (HSE06 and HISS) and 540 eV (DD-r²SCAN and r²SCAN). Each charge's start came from a search of many sites, shapes and spins in r²SCAN and HSE06, on an earlier build. HSE06 relaxed those starts. To find two states that a downhill path joins, one charge's structure is then given the other charge and relaxed. Each method relaxed both states at those spins, and followed each along the line through the minima, with closed shells kept unpolarised. Lower electronic states were searched for at both minima's structures, and not at the other points. The points take a looser SCF tolerance than the default, which moved a test's energy by under 0.2 meV. Where the carrier leaves its orbital on the defect, the difference of the two curves is extended as a straight line. Levels have Kumagai and Oba's correction (Phys. Rev. B 89, 195205), and count from that method's own band edges. The ions beyond the cell are added, as a second vibration that a point charge displaces, to the relaxation energies, Huang–Rhys factors, light, barriers and cross-sections. Cross-sections follow Alkauskas, Yan and Van de Walle (Phys. Rev. B 90, 075202), on each method's anharmonic curves. All take HSE06's electron–phonon coupling with the bands within 26 meV of the edge, uncorrected for the cell's charge, and a point charge's Sommerfeld factor at HSE06's harmonic mean mass. That analysis is by our own code. There is no spin–orbit coupling, dispersion term, vibrational entropy or narrowing of the gap by vibrations.", "lab_check": {"result": "This kind missed most of the marks that were set before it was compared with measurements. Only its levels passed. The figures are HSE06's, mostly for Si, Ge and GaN, and no gate oxide or silicon nitride was checked.", "levels": "Passed in HSE06 and DD-r²SCAN, and missed in the other two. 55 of 57 were found, and missed by 0.13 eV on average (10% of the gap), and by up to 0.67. DD-r²SCAN's missed by 0.13, HISS's by 0.18 and r²SCAN's by 0.28. Differences within a host missed by 0.14 eV, which is 90% of their mean size, though those over 0.2 eV had the right sign in 93% of pairs. The only three in oxides (Ga₂O₃ and ZnO) were all about 0.4 eV too shallow (34 to 71% of their depth). HSE06's gaps of GaN and AlN are 8% too narrow, and the other hybrids' 5 to 16% too wide. Oxides' gaps may be further off.", "relaxation_energies": "Missed. 20 were too large by 0.17 eV on average (53% of the measured mean), as an offset and not a factor, and the other hybrids' were larger still. In GaN about 0.07 eV of that comes from how the measured ones are defined. Changes within a host were good to 28%, and those over 0.1 eV had the right sign in 96% of pairs. Ten phonon energies were 37% too low, largely as they leave out the ions beyond the cell.", "light": "Missed. All 16 energies were too low, by 0.45 eV on average (17%; DD-r²SCAN's missed by 12% and HISS's by 11%) and by up to 1.3 in ZnO, though changes over 0.2 eV within a host all had the right sign. Ten widths in GaN were within 11% on average, but their order was unreliable.", "cross_sections": "Missed badly. 30 of 44 got a value. The 16 that release under three times their relaxation energy were off by a median factor of 10, and by up to 10⁵. The other 14 were off by a median factor of about 6,000, and by up to 10¹⁰ or more, nearly all too low, as were all 7 at attractive centres.", "barriers": "Missed. The cross-sections' own had a value for only 11, which missed by 0.02 eV on average, or as much as their size. Of the 16 classical barriers on the curves, 8 were under 0.1 eV, and the rest were 0.12 to 2.3 eV. So a high barrier or a small cross-section here doesn't show that the real capture is slow."}, "known_error": "A random sample, of 69 levels of 25 defects, was repeated in HSE06 in a cell about twice as large, at one k-point. In gaps over 2 eV the levels moved by 0.3% of the gap on average, the relaxation energies by 1.5% of their mean and the barriers by 5% of theirs. In narrower gaps those were 1.3%, 7% and 27%, the last mostly in a few cases. Cross-sections typically moved under twofold, but at worst by over 10⁵ (in Ge). By the later, fuller set of those repeats, about one in nine distances between the minima, and one in seven Huang–Rhys factors, moved by 10% or more. Searching 26 crossings in all coordinates changed their barriers by about 20% of their mean, and lowered 5 by over 0.1 eV. In a small cell, VASP's HSE06 repeated 172 sums of the two relaxation energies to 0.3% of their mean in the wider gaps, and to 0.5% in the narrower. In one more it ended in another electronic state, and was 55% higher. A barrier that rests on an extended curve is rough. Searching 61 defects again, with three times the random moves, found a lower state at 7 of their 183 stable charges (4%).", "definitions": "Q is the mass-weighted distance along the straight line from the higher charge's minimum (x = 0) to the lower's (x = 1). A charge's relaxation energy is its energy at the other's structure above its own minimum. Its phonon energy is from the cell's curvature along Q about that minimum, and its Huang–Rhys factor counts the phonons in its relaxation. A barrier on the curves is the least classical energy at which the two states meet, with the carrier at its band's edge. Tunnelling or a crossing off the line can make a real activation energy far lower, and a repulsive centre's field adds to it. Marcus's is (released − λ)²/4λ, for the mean relaxation energy λ, where the two are within twofold. A capture is inverted if it releases more than the final charge's relaxation energy. Light's energies are vertical ones, between the level and that band's edge. They're given where they lie in the gap and both charges keep the carrier on the defect, and don't show that it glows. A width is at half height, for a Gaussian. It takes one vibration along the line for all those in the cell, and so is narrower than they would give wherever soft and stiff ones both take part. A cross-section is for direct capture by many phonons alone, into one final structure, and is the coefficient over √(3kT/m), with the density-of-states mass. It leaves out capture through excited or hydrogen-like states, other vibrations, Auger capture and light, so a real one can be far larger. The carrier is taken to be in its band, though many oxides trap holes by themselves. A host's atom between the sites, with an empty site beside it, has sometimes just swung aside by about 1 Å, with its bonds whole. A small v is a vacancy.", "notes_with_values_in_HSE06_unless_they_name_another_method": ["Some of these results are doubtful; see the notes after them."], "band_gap_eV": {"HSE06": 7.82, "DD-r²SCAN": 10.58, "HISS": 8.97, "r²SCAN": 6.61}, "level_above_valence_band_eV": {"HSE06": 3.18, "DD-r²SCAN": 4.86, "HISS": 3.94, "r²SCAN": 2.27}, "distance_between_the_minima_u½Å": {"HSE06": 7.18, "DD-r²SCAN": 7.94, "HISS": 7.7, "r²SCAN": 7.27}, "longest_move_of_an_atom_Å": {"HSE06": 0.6, "DD-r²SCAN": 0.63, "HISS": 0.62, "r²SCAN": 0.62}, "part_of_each_relaxation_energy_from_ions_beyond_the_cell_eV": 0.33, "states": [{"charge": 1, "net_spin_μB": 0, "structure_in_HSE06": "One O lies between the sites, with 2 Si at 1.56 to 1.79 Å. One Si lies between the sites, with 4 O at 1.56 to 1.64 Å. One Sn lies between the sites, with 5 O at 1.89 to 2.37 Å. One K lies 0.68 Å from a 2-fold site of O, with 11 O at 2.76 to 3.44 Å and 1 Si at 3.13 Å. A 4-fold site of Si is empty, 2.88 Å from the O, 1.33 Å from the Si and 4.48 Å from the Sn. A 4-fold site of Si is empty, 5.77 Å from the O, 4.28 Å from the Si and 1.54 Å from the Sn. The two empty sites are 3.06 Å apart. Only an atom's twelve nearest neighbours are counted, and others may be as near as the last.", "relaxation_energy_eV": {"HSE06": 1.93, "DD-r²SCAN": 2.27, "HISS": 2.2, "r²SCAN": 1.72}, "phonon_energy_meV": {"HSE06": 23, "DD-r²SCAN": 24, "HISS": 24, "r²SCAN": 22}, "Huang_Rhys_factor": {"HSE06": 73.0, "DD-r²SCAN": 84.0, "HISS": 82.0, "r²SCAN": 66.0}}, {"charge": 0, "net_spin_μB": 1, "structure_in_HSE06": "One O lies between the sites, with 2 Si at 1.56 to 1.77 Å. One Si lies between the sites, with 4 O at 1.56 to 1.64 Å. One Sn lies between the sites, with 3 O at 1.96 to 2.00 Å. One K lies 0.80 Å from a 2-fold site of O, with 9 O at 2.65 to 3.18 Å, 2 Si at 3.09 to 3.40 Å and 1 Sn at 3.32 Å. A 4-fold site of Si is empty, 2.91 Å from the O, 1.36 Å from the Si and 4.21 Å from the Sn. A 4-fold site of Si is empty, 5.79 Å from the O, 4.31 Å from the Si and 1.27 Å from the Sn. The two empty sites are 3.06 Å apart. Only an atom's twelve nearest neighbours are counted, and others may be as near as the last.", "relaxation_energy_eV": {"HSE06": 2.1, "DD-r²SCAN": 2.46, "HISS": 2.37, "r²SCAN": 2.02}, "phonon_energy_meV": {"HSE06": 17, "DD-r²SCAN": 17, "HISS": 17, "r²SCAN": 17}, "Huang_Rhys_factor": {"HSE06": 110.0, "DD-r²SCAN": 130.0, "HISS": 120.0, "r²SCAN": 100.0}}], "electron_capture": {"reaction": "Sn_Si–K_i(+1) + e⁻ → Sn_Si–K_i(0)", "centre": "attractive", "energy_released_eV": {"HSE06": 4.64, "DD-r²SCAN": 5.72, "HISS": 5.03, "r²SCAN": 4.34}, "barrier_on_the_curves_eV": {"DD-r²SCAN": "not found, as too few points count"}, "Marcus's_barrier_eV": {"HSE06": 0.86, "DD-r²SCAN": 1.19, "HISS": 0.83, "r²SCAN": 0.81}, "emitted_light_eV": {"HSE06": 2.54, "DD-r²SCAN": 3.27, "HISS": 2.66, "r²SCAN": 2.31}, "its_width_at_0_K_eV": {"HSE06": 0.61, "DD-r²SCAN": 0.62, "HISS": 0.62, "r²SCAN": 0.59}, "absorbed_light_that_frees_the_carrier_eV": {"HSE06": 6.57, "DD-r²SCAN": 8.0, "HISS": 7.23, "r²SCAN": 6.05}, "doubts_on_the_cross_section": "An attractive centre often captures much faster through its hydrogen-like states.", "direct_multiphonon_cross_section_at_300_K_cm²": {"HSE06": 1.1e-22, "HISS": 3.2e-23, "r²SCAN": 1.7e-21}, "its_range_among_the_hybrids_in_decades": 0.5, "in_HSE06": {"coupling_eV_per_u½Å": 0.025, "coupling_taken_at": "Sn_Si–K_i(0)", "Sommerfeld_factor_at_300_K": 25.0, "coefficient_at_300_K_cm³_per_s": 1.8e-15, "cross_section_cm²": {"150 K": 2.5e-23, "450 K": 5.5e-22}, "its_activation_energy_near_300_K_eV": 0.08}}, "hole_capture": {"reaction": "Sn_Si–K_i(0) + h⁺ → Sn_Si–K_i(+1)", "centre": "neutral", "energy_released_eV": {"HSE06": 3.18, "DD-r²SCAN": 4.86, "HISS": 3.94, "r²SCAN": 2.27}, "Marcus's_barrier_eV": {"HSE06": 0.17, "DD-r²SCAN": 0.66, "HISS": 0.3, "r²SCAN": 0.02}, "emitted_light_eV": {"HSE06": 1.26, "DD-r²SCAN": 2.58, "HISS": 1.75, "r²SCAN": 0.55}, "its_width_at_0_K_eV": {"HSE06": 0.55, "DD-r²SCAN": 0.56, "HISS": 0.56}, "absorbed_light_that_frees_the_carrier_eV": {"HSE06": 5.28, "DD-r²SCAN": 7.31, "HISS": 6.31, "r²SCAN": 4.29}, "doubts_on_the_cross_section": "The coupling along the line is very weak, as it is where symmetry forbids it, so other vibrations, or a band just past the edge, may carry the capture. In r²SCAN the curves cross close to the minimum at which the coupling was taken, where a coupling that is linear in the move vanishes, so the cross-section may be off tenfold or more, mostly by being too small.", "direct_multiphonon_cross_section_at_300_K_cm²": {"HSE06": 2e-20, "DD-r²SCAN": "under 1e-24", "HISS": 1.2e-22, "r²SCAN": 2.6e-18}, "in_HSE06": {"coupling_eV_per_u½Å": 0.0029, "coupling_taken_at": "Sn_Si–K_i(0)", "Sommerfeld_factor_at_300_K": 1.0, "coefficient_at_300_K_cm³_per_s": 1.1e-13, "cross_section_cm²": {"150 K": 5.7e-21, "450 K": 5.5e-20}, "its_activation_energy_near_300_K_eV": 0.06}}, "agreement_between_methods": {"the_level_lies": {"in the gap's lower half": "HSE06, DD-r²SCAN, HISS and r²SCAN"}, "the_lower_barrier_on_the_curves_is": {"the hole's": "HSE06, HISS and r²SCAN"}, "the_electron's_capture_is": {"inverted": "HSE06, DD-r²SCAN, HISS and r²SCAN"}, "the_hole's_capture_is": {"inverted": "HSE06, DD-r²SCAN, HISS and r²SCAN"}, "range_of_λ_among_the_hybrids_as_percent_of_its_mean": 16}, "atoms_in_HSE06": {"orbital_that_takes_the_carrier": "By Löwdin's projections at x = 0.5 and one k-point, which can make like atoms differ, it has 55% on Sn1 (mostly s), 9% on O7 (mostly p), 8% on O8 (mostly p) and 8% on O6 (mostly p), and 2% on the half of the atoms that is furthest from the defect.", "bonds_and_near_distances_that_change_most_Å_from_+1_to_0": ["O9–Sn1 2.374 → 3.057", "O8–Sn1 2.108 → 2.577", "O6–K1 3.000 → 2.646", "O7–K1 3.167 → 2.990", "O10–K1 3.005 → 2.832", "O4–K1 2.810 → 2.721"], "columns": "atom | place at x = 0, in Å from the defect's middle | move to x = 1, in Å | moments at x = 0 and 1, in μB | Bader charges likewise", "nearest_atoms": ["Si1 | -1.75 0.16 1.11 | 0.01 0.03 0.01 | 0.00 0.00 | 3.33 3.33", "O1 | -2.90 0.76 1.96 | 0.02 0.05 0.01 | 0.00 0.00 | -1.66 -1.67", "Sn1 | 2.76 0.75 -2.15 | -0.08 -0.07 0.27 | 0.00 0.50 | 2.60 2.00", "K1 | 0.72 -1.25 -0.20 | -0.13 -0.07 -0.04 | 0.00 0.00 | 0.90 0.89", "O2 | -0.30 0.75 1.50 | 0.02 0.00 0.00 | 0.00 0.00 | -1.68 -1.68", "O3 | -1.83 0.25 -0.52 | -0.03 0.04 0.01 | 0.00 0.00 | -1.67 -1.67", "O4 | -1.59 -1.45 1.38 | -0.01 0.03 -0.01 | 0.00 0.00 | -1.68 -1.68", "O5 | 2.07 -1.00 -2.69 | -0.05 -0.04 0.05 | 0.00 0.06 | -1.49 -1.51", "O6 | 3.31 0.26 -0.40 | -0.34 -0.41 0.29 | 0.00 0.11 | -1.49 -1.49", "Si2 | -4.36 1.73 2.31 | 0.00 -0.01 0.02 | 0.00 0.00 | 3.36 3.36", "O7 | 1.05 1.50 -1.75 | -0.22 -0.18 0.12 | 0.00 0.10 | -1.43 -1.47", "O8 | 4.26 0.72 -3.63 | 0.13 0.10 -0.16 | 0.00 0.08 | -1.58 -1.66", "O9 | 4.12 2.69 -2.23 | 0.29 0.42 -0.29 | 0.00 0.04 | -1.63 -1.68", "O10 | -1.08 -2.95 -1.90 | -0.03 0.05 0.04 | 0.00 0.00 | -1.68 -1.68", "O11 | 3.84 -1.75 1.17 | 0.27 -0.12 0.24 | 0.00 0.01 | -1.67 -1.67"]}, "curves_in_HSE06": {"columns": "x | Q in u½Å | the cell's energy in eV above its own minimum, of Sn_Si–K_i(+1) | of Sn_Si–K_i(0). Brackets mark a point that the curve leaves out, as one charge's electrons are changing their state there or before it, and a dash one that wasn't obtained.", "points": ["-0.70 | -5.02 | 2.650 | (6.220)", "-0.55 | -3.94 | 1.445 | 4.806", "-0.39 | -2.80 | 0.641 | 3.668", "-0.23 | -1.68 | 0.204 | 2.790", "0.00 | 0.00 | 0.000 | 1.766", "0.17 | 1.20 | 0.076 | 1.204", "0.33 | 2.39 | 0.267 | 0.761", "0.50 | 3.59 | 0.535 | 0.426", "0.67 | 4.79 | 0.853 | 0.190", "0.83 | 5.99 | 1.207 | 0.048", "1.00 | 7.18 | 1.596 | 0.000", "1.28 | 9.22 | 2.338 | 0.154", "1.55 | 11.16 | 3.171 | 0.629", "1.81 | 12.97 | 4.176 | 1.429", "2.05 | 14.75 | (5.493) | 2.628"]}, "host_crystal": {"primitive_cell_Å": ["4.9192 0.0000 0.0000", "-2.4596 4.2602 0.0000", "0.0000 0.0000 5.4160"], "supercell_matrix": [[-2, 1, 0], [-2, -3, 0], [2, 1, 2]], "nearest_image_Å": 13, "means_over_directions_in_r²SCAN": {"optical_permittivity": 2.4, "static_permittivity": 4.5, "mean_longitudinal_optical_phonon_meV": 124}, "masses_of_one_band_and_valley_in_HSE06": {"electron": {"density_of_states": 0.49, "harmonic_mean": 0.49}, "hole": {"density_of_states": 4.2, "harmonic_mean": 3.0}}}, "notes_on_the_results": {"notes_with_values_in_HSE06_unless_they_name_another_method": ["This Sn_Si–K_i(+1) lies 1.70 eV above the lowest that was found at that charge, and so is metastable. The level between the two charges' lowest states is at 4.88 eV from the valence band's edge.", "In Sn_Si–K_i(+1), Sn has left its site.", "In Sn_Si–K_i(+1) an atom has taken another's site.", "In Sn_Si–K_i(0), Sn has left its site.", "Sn_Si–K_i(0) is never the lowest charge (a negative U), by at least 0.51 eV: +1 and -1 are equal at 4.36 eV from the valence band's edge.", "In HSE06, DD-r²SCAN, HISS and r²SCAN an atom moves by over 0.6 Å, so one straight vibration describes the change only roughly.", "A level that involves a strongly relaxed state can depend on the cell. "]}, "run_times": ["HSE06 relaxation and search for lower electronic states in our DFT code, 4 runs (145 atoms): 18 to 27 s each on one H100.", "HSE06 in our DFT code: both charges' relaxations, the points of both curves, and the searches for lower electronic states (145 atoms): 174 s on one H100.", "HSE06 relaxation of the perfect supercell, and band edges in the primitive cell, in our DFT code (144 atoms): 15 s on one H200.", "HSE06 electron–phonon couplings with the band edges in our DFT code (145 atoms): 108 s on one H100.", "DD-r²SCAN in our DFT code: both charges' relaxations, the points of both curves, and the searches for lower electronic states (145 atoms): 222 s on one H100.", "DD-r²SCAN relaxation of the perfect supercell, and band edges in the primitive cell, in our DFT code (144 atoms): 14 s on one H200.", "HISS in our DFT code: both charges' relaxations, the points of both curves, and the searches for lower electronic states (145 atoms): 259 s on one H100.", "HISS relaxation of the perfect supercell, and band edges in the primitive cell, in our DFT code (144 atoms): 24 s on one H200.", "r²SCAN in our DFT code: both charges' relaxations, the points of both curves, and the searches for lower electronic states (145 atoms): 830 s on 32 vCPUs (Intel Xeon 6975P-C).", "r²SCAN relaxation of the perfect supercell, and band edges in the primitive cell, in our DFT code (144 atoms): 10 s on 32 vCPUs (AMD EPYC)."]}